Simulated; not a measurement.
{"formula": "Hg3AsS4Br", "space_group": "P6_3mc", "property": "relaxed structure and ground state", "method": {"name": "PBE", "program": "dft", "in_general": "The crystal is relaxed with density functional theory in a plane-wave PAW code, using PBE, a GGA functional, with spin. DFT starts from a learned potential's guess (PET-MAD or PET-OMat) where that lies near the starting structure, and from the starting structure too where the guess goes far. A few collinear magnetic orders are tried wherever a moment survives, and the relaxation keeps the starting symmetry unless such an order lowers it. All this is at 0 K, for perfectly ordered crystals, without zero-point energy, spin–orbit coupling, a Hubbard U or long-range dispersion forces."}, "values": {"volume_Å3_per_atom": 28.31, "density_g_per_cm3": 5.77, "formation_energy_eV_per_atom": -0.215, "band_gap_eV": 1.59, "least_direct_gap_eV": 1.66, "magnetic_order": "none"}, "structure": {"cell": {"a": 7.565, "c": 10.28}, "sites": [["Hg", "6c", 0.4977, 0.5023, 0], ["As", "2a", 0, 0, 0.0054], ["S", "2b", "1/3", "2/3", 0.1208], ["S", "6c", 0.1501, 0.8499, 0.3887], ["Br", "2b", "1/3", "2/3", 0.7006]], "relaxed_in": "PBE", "starting_structure": "a measured one from the Crystallography Open Database", "before_relaxation": {"space_group": "P6_3mc", "cell": {"a": 7.43, "c": 9.364}, "sites": [["Hg", "6c", 0.4954, 0.5046, 0], ["As", "2a", 0, 0, 0.018], ["S", "2b", "1/3", "2/3", 0.137], ["S", "6c", 0.1488, 0.8512, 0.3852], ["Br", "2b", "1/3", "2/3", 0.7216]]}}, "measured": ["Measured at an unlisted temperature: a = 7.430 Å and c = 9.364 Å (Inorganic Chemistry, 2000; COD 4321634). The relaxed volume is 13.8% larger. In the measured cell, the relaxed fractional coordinates put every atom within 0.16 Å of its measured place."], "notes_on_the_results": {"notes": ["Relaxed Hg₃AsS₄Br: space group P6_3mc, 18 atoms in the primitive cell, 28.31 Å³ per atom, 5.77 g/cm³", "Neighbours: Hg has 3 S (1 at 2.49 and 2 at 2.58 Å) and 1 Br at 3.03 Å [HgS₃Br, with angles of 91, 107 and 124°]. As has 3 S at 2.30 Å [AsS₃ trigonal pyramid]. S1 has 3 Hg at 2.49 Å. S2 has 1 As at 2.30 Å and 2 Hg at 2.58 Å. Br has 3 Hg at 3.03 Å. The shortest Hg–Hg distance is 3.73 Å.", "The strongest bonds, judged by their lengths, form layers, and the shortest contact between those is S–S at 3.65 Å.", "Formation energy: −0.215 eV per atom, from bcc Hg (space group Im-3m; PBE puts this form 12 meV per atom lower than α-Hg), grey As (space group R-3m), orthorhombic S₈ (space group Fddd) and solid Br₂ (space group Cmce).", "Magnetism: no moments survive from a start with parallel spins.", "Band gap (PBE): 1.59 eV, indirect, from a point near k = (0.28, 0.17, 0) to Γ. The least direct gap is 1.66 eV, at Γ. Here k is in the reciprocal axes of the conventional cell."]}, "run_times": {"this_calculation": ["The learned potential PET-MAD, first guess at the structure, which DFT may not use (18 atoms): 10 s on 4 vCPUs (AMD EPYC).", "PBE single point (18 atoms, 3×3×3 k-mesh, spin-polarised): 22 s on 4 vCPUs (AMD EPYC).", "PBE relaxation, 2 runs (18 atoms, 3×3×3 k-mesh): 15 s (2 steps) and 48 s (8 steps) on 4 vCPUs.", "PBE relaxation (18 atoms, 100 k-points, 2 steps): 8 s on 16 vCPUs (AMD EPYC).", "PBE single point with band energies, 3 runs (18 atoms, 3×3×3 k-mesh): from 33 s (bands at 17 k-points) to 40 s (bands at 22 k-points) on 4 vCPUs, summing to 1.9 min.", "Together these used 16 vCPU-minutes."]}}